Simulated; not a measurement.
{"material": "amorphous Ti₀.₆Hf₀.₄O₁.₇₁N₀.₁₉ on Si", "family": "amorphous insulators on silicon, germanium and other cubic channels", "design": {"channel": "Si", "host": "Ti", "guest": "Hf", "share": 0.4, "nitrogen": 0.1}, "what": "one periodic stack of amorphous Ti₀.₆Hf₀.₄O₁.₇₁N₀.₁₉ and Si(001), with two interfaces", "formula": "Hf16Ti24N10O81Si88", "method": "A stack is periodic, with two abrupt interfaces on Si(001), and has no native oxide, interlayer, hydrogen or fixed charge. The insulator has just enough extra anions to take the electrons of the faces' cut bonds. The insulator was melted and quenched between the faces by the learned potential PET-MAD, with every mass set to 25 u, under restraints that keep the channel whole, its back bonds free of anions, the anions apart and the film unpolarised. Then r²SCAN relaxed it for up to about eight steps at one k-point, with the channel's inner planes held, and lined up the two sides by the potentials at their atoms. The insulator's edges are medians over 6 cells of the glass alone, which PET-MAD quenched and r²SCAN relaxed. They are from PBE0 with 1/ε∞ of exact exchange, in one snapshot of PET-MAD's zero-point and 300 K vibrations. The channel's edges are HSE06's at r²SCAN's lattice, with the valence edge raised as spin–orbit coupling raises r²SCAN's. The code is our DFT code, but for the channel's lattice and spin–orbit shift and the glass's ε∞, which are VASP's.", "check_against_measurements": {"summary": "This method failed its check, against internal photoemission from one group on 12 channels and photoemission from seven groups on silicon. Between channels, a change in the insulator's conduction edge over the channel's valence edge was 0.68 eV off (root mean square), where 0.5 was allowed and predicting no change gives 0.70. A change of insulator was 0.69 eV off for electrons, against 0.64, and 0.87 for holes, against 0.92. Without silica, both were about twice as far off as predicting no change. Against internal photoemission, the conduction edges of insulators other than silica lay 0.5 eV too low on silicon, on average, and 0.5 eV too high on germanium. Barriers for holes were 0.7 eV too high on average, and Al₂O₃'s and HfO₂'s on silicon 0.9 to 2.3 eV too high. Nine of the alloy channels weren't compared, SiGe among them. The channel's gap, which the barrier for electrons subtracts, is unchecked, as are the density, the permittivity and the bonds.", "properties": {}}, "caveats": ["The potential feels no long-range field, and it sets where the ions near the interface end up, and so the interface's dipole. Melting eight pairs again in r²SCAN moved their mean barriers by up to 0.7 eV, and the standard errors leave that out.", "A stack has a gap if r²SCAN gives it over 0.3 eV at its one k-point. The others are averaged in, and the mean is unsound if they are the majority.", "By our own rule, a cell is partly crystallised if its cations' strongest Bragg peak is over half a perfect crystal's. Glassy ones have 0.15 to 0.4 of it, and some lie between.", "The hybrid's gaps of these glasses can miss those of real films by about 2 eV either way. Silica's is 9.9 eV against a measured 8.9 (Afanas'ev and Stesmans, 2000)."], "against_photoemission": "This very pair wasn't compared. In the check's TiO₂ on Si, the barrier for holes is 1.13 eV above one group's measured value. Nitrogen moves the valence edge, and this design may miss by another amount.", "this_stack": {"electron_barrier_ev": 0.352, "hole_barrier_ev": 2.814, "r2scan_gap_at_one_k_point_ev": 0.526}, "mean_of_all_stacks": {"electron_barrier_ev": null, "hole_barrier_ev": null, "percent_with_a_gap": 20.0}, "partly_crystallised": false, "strongest_bragg_peak_of_the_cations": 0.278, "mean_atom_of_the_channel_faces": {"bonds_to_insulator_anions": 2.0, "bonds_to_insulator_cations": 0.0, "bonds_along_the_face": 0.0, "share_with_under_four_bonds": 0.0}, "largest_force_left_ev_angstrom": 0.109, "quench_ps": 13.8, "structure_from_learned_potential": {"lattice_angstrom": [[10.88, 0.0, 0.0], [0.0, 10.88, 0.0], [0.0, 0.0, 30.827]], "sites_fractional": [["Si", 0.9801, 0.9706, 0.4428], ["Si", 0.2876, 0.2817, 0.4383], ["Si", 0.0281, 0.5096, 0.4408], ["Si", 0.2171, 0.7321, 0.4447], ["Si", 0.5247, 0.0233, 0.4444], ["Si", 0.7292, 0.2301, 0.4409], ["Si", 0.4919, 0.4894, 0.444], ["Si", 0.776, 0.7633, 0.4491], ["Si", 0.1343, 0.3751, 0.3954], ["Si", 0.382, 0.1242, 0.398], ["Si", 0.1182, 0.8693, 0.3961], ["Si", 0.3769, 0.633, 0.4024], ["Si", 0.6258, 0.3767, 0.3977], ["Si", 0.8772, 0.1211, 0.3999], ["Si", 0.631, 0.872, 0.4028], ["Si", 0.876, 0.6212, 0.4011], ["Si", 0.001, 0.2482, 0.3545], ["Si", 0.2492, 0.9996, 0.3548], ["Si", 0.9953, 0.7448, 0.3528], ["Si", 0.2564, 0.5071, 0.3536], ["Si", 0.5016, 0.2511, 0.3527], ["Si", 0.7506, 0.9978, 0.3549], ["Si", 0.502, 0.7534, 0.3561], ["Si", 0.7518, 0.5011, 0.3544], ["Si", 0.125, 0.125, 0.3088], ["Si", 0.375, 0.375, 0.3088], ["Si", 0.125, 0.625, 0.3088], ["Si", 0.375, 0.875, 0.3088], ["Si", 0.625, 0.125, 0.3088], ["Si", 0.875, 0.375, 0.3088], ["Si", 0.625, 0.625, 0.3088], ["Si", 0.875, 0.875, 0.3088], ["Si", 0.0, 0.0, 0.2647], ["Si", 0.25, 0.25, 0.2647], ["Si", 0.0, 0.5, 0.2647], ["Si", 0.25, 0.75, 0.2647], ["Si", 0.5, 0.0, 0.2647], ["Si", 0.75, 0.25, 0.2647], ["Si", 0.5, 0.5, 0.2647], ["Si", 0.75, 0.75, 0.2647], ["Si", 0.125, 0.375, 0.2206], ["Si", 0.375, 0.125, 0.2206], ["Si", 0.125, 0.875, 0.2206], ["Si", 0.375, 0.625, 0.2206], ["Si", 0.625, 0.375, 0.2206], ["Si", 0.875, 0.125, 0.2206], ["Si", 0.625, 0.875, 0.2206], ["Si", 0.875, 0.625, 0.2206], ["Si", 0.0, 0.25, 0.1765], ["Si", 0.25, 0.0, 0.1765], ["Si", 0.0, 0.75, 0.1765], ["Si", 0.25, 0.5, 0.1765], ["Si", 0.5, 0.25, 0.1765], ["Si", 0.75, 0.0, 0.1765], ["Si", 0.5, 0.75, 0.1765], ["Si", 0.75, 0.5, 0.1765], ["Si", 0.125, 0.125, 0.1323], ["Si", 0.375, 0.375, 0.1323], ["Si", 0.125, 0.625, 0.1323], ["Si", 0.375, 0.875, 0.1323], ["Si", 0.625, 0.125, 0.1323], ["Si", 0.875, 0.375, 0.1323], ["Si", 0.625, 0.625, 0.1323], ["Si", 0.875, 0.875, 0.1323], ["Si", 0.0026, 0.9936, 0.0892], ["Si", 0.2502, 0.2522, 0.0857], ["Si", 0.9987, 0.4984, 0.0872], ["Si", 0.2468, 0.755, 0.0864], ["Si", 0.4923, 0.0044, 0.0862], ["Si", 0.7479, 0.2536, 0.0887], ["Si", 0.4995, 0.4986, 0.0881], ["Si", 0.7449, 0.7558, 0.0888], ["Si", 0.1243, 0.3749, 0.0404], ["Si", 0.3711, 0.1306, 0.0375], ["Si", 0.1181, 0.8778, 0.0388], ["Si", 0.375, 0.6248, 0.0454], ["Si", 0.624, 0.3769, 0.0428], ["Si", 0.8718, 0.1167, 0.05], ["Si", 0.6168, 0.8757, 0.044], ["Si", 0.865, 0.626, 0.0465], ["Si", 0.003, 0.2241, 0.0055], ["Si", 0.2157, 0.0301, 0.9943], ["Si", 0.0054, 0.7203, 0.9998], ["Si", 0.232, 0.53, 0.9987], ["Si", 0.5265, 0.2372, 0.9951], ["Si", 0.7279, 0.0218, 0.0039], ["Si", 0.5075, 0.7338, 0.0001], ["Si", 0.724, 0.5274, 0.0006], ["O", 0.9876, 0.4358, 0.4845], ["Hf", 0.5859, 0.9897, 0.7836], ["O", 0.5939, 0.6585, 0.5968], ["O", 0.187, 0.2021, 0.8798], ["O", 0.713, 0.878, 0.7558], ["O", 0.4028, 0.9999, 0.7706], ["O", 0.0404, 0.4596, 0.5816], ["Ti", 0.9663, 0.5885, 0.9053], ["O", 0.1254, 0.6163, 0.4556], ["O", 0.4782, 0.2607, 0.8411], ["O", 0.884, 0.0196, 0.6411], ["O", 0.9366, 0.2168, 0.884], ["O", 0.5386, 0.0142, 0.906], ["O", 0.0444, 0.9665, 0.8773], ["O", 0.4752, 0.2783, 0.6388], ["N", 0.2261, 0.0141, 0.5518], ["Ti", 0.5395, 0.3418, 0.8904], ["Ti", 0.4049, 0.9897, 0.5452], ["O", 0.6246, 0.7971, 0.9039], ["Hf", 0.65, 0.5566, 0.5433], ["O", 0.35, 0.1226, 0.6802], ["Ti", 0.0933, 0.3546, 0.6255], ["Ti", 0.1436, 0.1394, 0.5173], ["O", 0.3895, 0.4297, 0.8826], ["O", 0.7837, 0.2212, 0.5694], ["N", 0.7869, 0.4899, 0.9501], ["O", 0.7884, 0.2937, 0.4842], ["Hf", 0.4372, 0.8531, 0.8978], ["O", 0.2661, 0.537, 0.9473], ["Hf", 0.0106, 0.1045, 0.685], ["O", 0.7598, 0.4724, 0.656], ["O", 0.1541, 0.9961, 0.7048], ["O", 0.1179, 0.4579, 0.6699], ["O", 0.6901, 0.911, 0.5618], ["Ti", 0.0804, 0.3535, 0.764], ["Hf", 0.3173, 0.1725, 0.6185], ["O", 0.6306, 0.1302, 0.9903], ["O", 0.5085, 0.863, 0.829], ["Ti", 0.5993, 0.828, 0.6009], ["O", 0.4374, 0.2267, 0.7463], ["O", 0.1948, 0.4368, 0.8472], ["O", 0.0158, 0.2317, 0.5425], ["Ti", 0.0726, 0.8831, 0.7432], ["O", 0.1116, 0.1501, 0.6271], ["O", 0.2299, 0.7998, 0.4924], ["O", 0.0859, 0.737, 0.7162], ["Hf", 0.8216, 0.2255, 0.8308], ["N", 0.879, 0.8726, 0.469], ["O", 0.8959, 0.5894, 0.7935], ["Ti", 0.0686, 0.3234, 0.8715], ["O", 0.7373, 0.7079, 0.498], ["O", 0.9208, 0.0882, 0.8024], ["O", 0.0195, 0.7381, 0.5459], ["O", 0.3977, 0.7422, 0.7715], ["Ti", 0.1869, 0.0363, 0.8908], ["O", 0.5975, 0.4004, 0.5656], ["Hf", 0.7514, 0.9975, 0.69], ["O", 0.4618, 0.9739, 0.4887], ["O", 0.9911, 0.3152, 0.8113], ["Ti", 0.2657, 0.5615, 0.8886], ["O", 0.1809, 0.7655, 0.7946], ["Ti", 0.8947, 0.3523, 0.5236], ["Ti", 0.8061, 0.7386, 0.7674], ["Hf", 0.2707, 0.1212, 0.742], ["O", 0.6745, 0.6576, 0.8009], ["O", 0.7721, 0.9832, 0.8562], ["O", 0.8986, 0.2646, 0.9706], ["Ti", 0.9293, 0.9546, 0.8335], ["O", 0.2531, 0.9901, 0.9444], ["O", 0.4517, 0.4666, 0.7954], ["Ti", 0.3419, 0.3613, 0.826], ["O", 0.3007, 0.9423, 0.8612], ["O", 0.1203, 0.6265, 0.0036], ["N", 0.6435, 0.3157, 0.7143], ["O", 0.1059, 0.1313, 0.9837], ["Hf", 0.0138, 0.5737, 0.7037], ["O", 0.1077, 0.5226, 0.7633], ["Hf", 0.6018, 0.2342, 0.5919], ["O", 0.6271, 0.1292, 0.4576], ["Ti", 0.8101, 0.3319, 0.6909], ["O", 0.8301, 0.4973, 0.5476], ["O", 0.6553, 0.129, 0.6473], ["N", 0.3779, 0.6807, 0.8696], ["O", 0.6614, 0.1532, 0.7995], ["O", 0.8813, 0.4435, 0.8683], ["O", 0.9548, 0.6306, 0.6396], ["Hf", 0.5766, 0.3144, 0.7745], ["O", 0.7085, 0.2743, 0.8893], ["Hf", 0.6769, 0.6214, 0.9172], ["O", 0.7768, 0.9685, 0.9574], ["O", 0.1828, 0.9866, 0.783], ["Hf", 0.7683, 0.6497, 0.6487], ["N", 0.0931, 0.6368, 0.8692], ["O", 0.2351, 0.2776, 0.7866], ["O", 0.4462, 0.8751, 0.5873], ["Ti", 0.7803, 0.5311, 0.8303], ["O", 0.0372, 0.4206, 0.9202], ["N", 0.948, 0.8151, 0.7951], ["Ti", 0.6881, 0.955, 0.9069], ["O", 0.9328, 0.2736, 0.6441], ["O", 0.4331, 0.7985, 0.9602], ["Hf", 0.4878, 0.6553, 0.8143], ["Hf", 0.9245, 0.1284, 0.5919], ["O", 0.9603, 0.9719, 0.5558], ["O", 0.2373, 0.2356, 0.4852], ["Ti", 0.1225, 0.8906, 0.5262], ["Ti", 0.0623, 0.662, 0.809], ["O", 0.5916, 0.0459, 0.7198], ["O", 0.1084, 0.2266, 0.7227], ["O", 0.832, 0.6703, 0.7123], ["N", 0.082, 0.015, 0.4831], ["O", 0.8224, 0.6581, 0.8779], ["Ti", 0.96, 0.605, 0.5781], ["O", 0.3881, 0.3839, 0.4537], ["O", 0.9299, 0.9466, 0.7175], ["O", 0.7347, 0.3811, 0.8047], ["O", 0.9629, 0.7096, 0.9495], ["O", 0.5036, 0.2954, 0.9466], ["Ti", 0.5318, 0.1969, 0.6895], ["Ti", 0.318, 0.8756, 0.8013], ["O", 0.6142, 0.5058, 0.8727], ["O", 0.5521, 0.539, 0.4887], ["N", 0.6137, 0.6299, 0.9812], ["O", 0.81, 0.7014, 0.5841], ["O", 0.6836, 0.8334, 0.6551], ["O", 0.8394, 0.162, 0.7098], ["Ti", 0.8469, 0.3438, 0.9224], ["Hf", 0.8433, 0.8375, 0.5367], ["O", 0.2469, 0.3305, 0.6045], ["O", 0.9268, 0.4066, 0.7259], ["N", 0.4547, 0.1314, 0.5704]]}, "structure_after_r2scan": {"lattice_angstrom": [[10.88, 0.0, 0.0], [0.0, 10.88, 0.0], [0.0, 0.0, 30.827]], "sites_fractional": [["Si", 0.9796, 0.9717, 0.4417], ["Si", 0.2903, 0.283, 0.4367], ["Si", 0.031, 0.51, 0.4382], ["Si", 0.2168, 0.7327, 0.4434], ["Si", 0.5259, 0.0243, 0.4429], ["Si", 0.7292, 0.2304, 0.4395], ["Si", 0.4927, 0.4907, 0.4432], ["Si", 0.7768, 0.7645, 0.4471], ["Si", 0.1365, 0.3748, 0.394], ["Si", 0.3827, 0.1243, 0.3972], ["Si", 0.1187, 0.8703, 0.3956], ["Si", 0.3784, 0.635, 0.4024], ["Si", 0.6261, 0.3782, 0.3974], ["Si", 0.8782, 0.1233, 0.3993], ["Si", 0.6313, 0.8723, 0.4021], ["Si", 0.8763, 0.6209, 0.4004], ["Si", 0.0016, 0.2491, 0.3536], ["Si", 0.2497, 1.0, 0.3542], ["Si", 0.9959, 0.7451, 0.3524], ["Si", 0.2581, 0.5087, 0.3531], ["Si", 0.5024, 0.2518, 0.3523], ["Si", 0.7512, 0.9987, 0.3544], ["Si", 0.5024, 0.7539, 0.3553], ["Si", 0.752, 0.501, 0.3537], ["Si", 0.125, 0.125, 0.3088], ["Si", 0.375, 0.375, 0.3088], ["Si", 0.125, 0.625, 0.3088], ["Si", 0.375, 0.875, 0.3088], ["Si", 0.625, 0.125, 0.3088], ["Si", 0.875, 0.375, 0.3088], ["Si", 0.625, 0.625, 0.3088], ["Si", 0.875, 0.875, 0.3088], ["Si", 0.0, 0.0, 0.2647], ["Si", 0.25, 0.25, 0.2647], ["Si", 0.0, 0.5, 0.2647], ["Si", 0.25, 0.75, 0.2647], ["Si", 0.5, 0.0, 0.2647], ["Si", 0.75, 0.25, 0.2647], ["Si", 0.5, 0.5, 0.2647], ["Si", 0.75, 0.75, 0.2647], ["Si", 0.125, 0.375, 0.2206], ["Si", 0.375, 0.125, 0.2206], ["Si", 0.125, 0.875, 0.2206], ["Si", 0.375, 0.625, 0.2206], ["Si", 0.625, 0.375, 0.2206], ["Si", 0.875, 0.125, 0.2206], ["Si", 0.625, 0.875, 0.2206], ["Si", 0.875, 0.625, 0.2206], ["Si", 0.0, 0.25, 0.1765], ["Si", 0.25, 0.0, 0.1765], ["Si", 0.0, 0.75, 0.1765], ["Si", 0.25, 0.5, 0.1765], ["Si", 0.5, 0.25, 0.1765], ["Si", 0.75, 0.0, 0.1765], ["Si", 0.5, 0.75, 0.1765], ["Si", 0.75, 0.5, 0.1765], ["Si", 0.125, 0.125, 0.1323], ["Si", 0.375, 0.375, 0.1323], ["Si", 0.125, 0.625, 0.1323], ["Si", 0.375, 0.875, 0.1323], ["Si", 0.625, 0.125, 0.1323], ["Si", 0.875, 0.375, 0.1323], ["Si", 0.625, 0.625, 0.1323], ["Si", 0.875, 0.875, 0.1323], ["Si", 0.0022, 0.9943, 0.0889], ["Si", 0.2509, 0.2506, 0.0856], ["Si", 0.9996, 0.4979, 0.0872], ["Si", 0.2472, 0.754, 0.0866], ["Si", 0.4933, 0.0043, 0.0861], ["Si", 0.7494, 0.2517, 0.0883], ["Si", 0.5008, 0.4976, 0.0883], ["Si", 0.7451, 0.7556, 0.0888], ["Si", 0.1248, 0.3729, 0.0404], ["Si", 0.3721, 0.1295, 0.0365], ["Si", 0.1197, 0.8782, 0.0388], ["Si", 0.3759, 0.6234, 0.0457], ["Si", 0.6265, 0.3768, 0.0424], ["Si", 0.8722, 0.1156, 0.0481], ["Si", 0.6175, 0.876, 0.0435], ["Si", 0.8662, 0.6265, 0.0464], ["Si", 0.0072, 0.2219, 0.0046], ["Si", 0.2172, 0.0273, 0.9937], ["Si", 0.0073, 0.7213, 0.0006], ["Si", 0.2319, 0.5288, 0.9997], ["Si", 0.5284, 0.2375, 0.9954], ["Si", 0.7271, 0.0207, 0.0022], ["Si", 0.5072, 0.733, 0.0009], ["Si", 0.7254, 0.5291, 0.0006], ["O", 0.992, 0.4329, 0.4819], ["Hf", 0.5872, 0.996, 0.7848], ["O", 0.5926, 0.6653, 0.5968], ["O", 0.183, 0.1998, 0.8793], ["O", 0.7099, 0.8827, 0.7553], ["O", 0.4041, 0.008, 0.7705], ["O", 0.036, 0.4586, 0.5797], ["Ti", 0.9625, 0.5931, 0.9052], ["O", 0.126, 0.6165, 0.4545], ["O", 0.4764, 0.2666, 0.8399], ["O", 0.8827, 0.0242, 0.6408], ["O", 0.9341, 0.2215, 0.8822], ["O", 0.53, 0.0142, 0.9058], ["O", 0.0329, 0.9693, 0.8772], ["O", 0.4724, 0.2811, 0.6378], ["N", 0.2246, 0.0173, 0.5503], ["Ti", 0.5393, 0.3435, 0.8904], ["Ti", 0.4037, 0.9953, 0.5435], ["O", 0.6115, 0.7955, 0.9031], ["Hf", 0.6515, 0.5628, 0.5422], ["O", 0.3495, 0.1249, 0.6795], ["Ti", 0.0911, 0.3592, 0.6241], ["Ti", 0.1436, 0.1421, 0.5157], ["O", 0.3858, 0.4312, 0.8823], ["O", 0.779, 0.2149, 0.5696], ["N", 0.7867, 0.4924, 0.9491], ["O", 0.7886, 0.2934, 0.4832], ["Hf", 0.4236, 0.8571, 0.9007], ["O", 0.2643, 0.5368, 0.9477], ["Hf", 0.01, 0.109, 0.6839], ["O", 0.7571, 0.4767, 0.6546], ["O", 0.1528, 0.001, 0.7039], ["O", 0.1144, 0.4653, 0.6677], ["O", 0.6866, 0.9091, 0.5613], ["Ti", 0.0822, 0.3595, 0.7627], ["Hf", 0.3153, 0.1753, 0.6177], ["O", 0.6326, 0.1312, 0.9879], ["O", 0.4993, 0.8676, 0.8287], ["Ti", 0.5928, 0.8344, 0.6011], ["O", 0.4356, 0.2339, 0.7447], ["O", 0.1931, 0.4394, 0.8465], ["O", 0.0137, 0.2318, 0.5414], ["Ti", 0.0722, 0.8881, 0.7426], ["O", 0.1106, 0.1519, 0.6263], ["O", 0.2277, 0.8014, 0.4913], ["O", 0.0816, 0.7429, 0.7148], ["Hf", 0.8187, 0.242, 0.8299], ["N", 0.8773, 0.8747, 0.4677], ["O", 0.8941, 0.5965, 0.7926], ["Ti", 0.069, 0.3235, 0.8703], ["O", 0.736, 0.7097, 0.4959], ["O", 0.9085, 0.0939, 0.8041], ["O", 0.0152, 0.7382, 0.5445], ["O", 0.3926, 0.7471, 0.7713], ["Ti", 0.1778, 0.0349, 0.8911], ["O", 0.6019, 0.4069, 0.5661], ["Hf", 0.7508, 0.0012, 0.69], ["O", 0.4628, 0.9759, 0.4878], ["O", 0.9924, 0.3204, 0.81], ["Ti", 0.2641, 0.5622, 0.8892], ["O", 0.1766, 0.7747, 0.7935], ["Ti", 0.8978, 0.3547, 0.5209], ["Ti", 0.8025, 0.7435, 0.7659], ["Hf", 0.2706, 0.1271, 0.741], ["O", 0.6716, 0.6645, 0.8004], ["O", 0.7535, 0.9662, 0.8516], ["O", 0.9046, 0.266, 0.9691], ["Ti", 0.9172, 0.9566, 0.8331], ["O", 0.2537, 0.9827, 0.9432], ["O", 0.4491, 0.474, 0.7945], ["Ti", 0.3421, 0.3685, 0.8252], ["O", 0.2904, 0.9441, 0.8605], ["O", 0.1208, 0.626, 0.0039], ["N", 0.6421, 0.3197, 0.7126], ["O", 0.1083, 0.1289, 0.9812], ["Hf", 0.01, 0.5796, 0.7018], ["O", 0.1057, 0.5284, 0.7616], ["Hf", 0.5994, 0.2393, 0.5909], ["O", 0.628, 0.1295, 0.4568], ["Ti", 0.8088, 0.336, 0.689], ["O", 0.8309, 0.4994, 0.5438], ["O", 0.65, 0.1298, 0.647], ["N", 0.3733, 0.6836, 0.8701], ["O", 0.6597, 0.1628, 0.799], ["O", 0.8724, 0.4442, 0.8664], ["O", 0.9499, 0.6356, 0.6377], ["Hf", 0.5736, 0.3217, 0.7731], ["O", 0.7056, 0.2778, 0.8872], ["Hf", 0.6712, 0.6232, 0.917], ["O", 0.7706, 0.965, 0.9548], ["O", 0.1828, 0.9948, 0.7816], ["Hf", 0.7637, 0.6535, 0.6469], ["N", 0.0882, 0.6385, 0.8675], ["O", 0.2346, 0.2853, 0.785], ["O", 0.4403, 0.8827, 0.5871], ["Ti", 0.7787, 0.5392, 0.8291], ["O", 0.0323, 0.4238, 0.9179], ["N", 0.9439, 0.8205, 0.7939], ["Ti", 0.6784, 0.9514, 0.9052], ["O", 0.9323, 0.2774, 0.6426], ["O", 0.4285, 0.7962, 0.9614], ["Hf", 0.4841, 0.6643, 0.8147], ["Hf", 0.9234, 0.1276, 0.5902], ["O", 0.9564, 0.9708, 0.555], ["O", 0.2396, 0.2347, 0.4834], ["Ti", 0.1211, 0.8928, 0.525], ["Ti", 0.0608, 0.6679, 0.8081], ["O", 0.5938, 0.0532, 0.721], ["O", 0.1082, 0.2328, 0.7213], ["O", 0.8283, 0.6741, 0.7109], ["N", 0.0809, 0.0165, 0.4824], ["O", 0.8183, 0.6618, 0.8783], ["Ti", 0.9567, 0.606, 0.576], ["O", 0.3886, 0.3857, 0.4531], ["O", 0.9284, 0.9541, 0.7177], ["O", 0.7308, 0.3933, 0.8014], ["O", 0.9665, 0.7098, 0.9495], ["O", 0.5048, 0.2983, 0.9467], ["Ti", 0.5301, 0.1999, 0.6885], ["Ti", 0.3172, 0.8837, 0.8005], ["O", 0.609, 0.5076, 0.8726], ["O", 0.5523, 0.5401, 0.4883], ["N", 0.6145, 0.6309, 0.9812], ["O", 0.8049, 0.6959, 0.5808], ["O", 0.6835, 0.8387, 0.6545], ["O", 0.8387, 0.1682, 0.7084], ["Ti", 0.8483, 0.3477, 0.9226], ["Hf", 0.8398, 0.8376, 0.535], ["O", 0.2451, 0.3329, 0.6035], ["O", 0.9244, 0.413, 0.7239], ["N", 0.4516, 0.1376, 0.569]]}, "definitions": "The barrier for holes is the channel's valence edge less the insulator's, and that for electrons is the insulator's conduction edge less the channel's. By our own rule, the glass's valence edge passes over one filled level for every 20 anions, which in oxides usually puts it 0.2 to 0.7 eV under the highest, and with nitrogen can put it further. Its conduction edge passes over up to as many empty levels that are spread over fewer than ten atoms.", "notes_on_the_results": {"why_null": "Most of this design's stacks have no gap, so charge can cross their interfaces and pin the line-up. The mean barriers are left null, as are those of each stack with no gap."}, "run_times": ["r²SCAN and HSE06 on the channel's crystal in our DFT code (8 atoms): 26 s on 16 vCPUs (Intel Xeon).", "melt, quench and vibrations of the glass with PET-MAD, 6 runs (102 atoms): 1,006 to 1,178 s each on 4 vCPUs (Intel Xeon).", "r²SCAN relaxation of the glass in our DFT code, 6 runs (102 atoms): 224 to 1,643 s each on 16 vCPUs (AMD EPYC, Intel Xeon).", "levels of the glass in our DFT code, once with HSE06 and twice with dielectric-dependent PBE0, 6 runs (102 atoms): 353 to 1,717 s each on 16 vCPUs (AMD EPYC).", "melt and quench of the insulator on the channel with PET-MAD, 10 runs (219 atoms): 956 to 1,592 s each on 16 vCPUs (AMD EPYC, Intel Xeon).", "r²SCAN relaxation of the stack in our DFT code, 10 runs (219 atoms): 168 to 379 s each on 16 vCPUs (AMD EPYC, Intel Xeon)."]}